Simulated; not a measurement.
{"formula": "CaTiIr", "space_group": "P4/nmm", "property": "relaxed structure and formation energy", "method": {"name": "r²SCAN", "program": "dft", "known_error": "On alloys and other crystals with few anions or none in our tests, it missed measured formation enthalpies by 0.05 eV per atom and volumes by 1.5% on average. Its competing phases and elements may have used any of our builds. Put on one zero, their energies agreed within 0.13 meV per atom in nine of ten, but about one magnetic run in fifty ended in another state."}, "notes": ["A learned potential took the relaxation's first steps, and DFT finished it. No distortion of lower symmetry was looked for, except any that an order of spins or orbitals brings, so the crystal may be unstable against one.", "The values with spin–orbit coupling rest on a further run, with no atom moved and the spins started along c. All the others leave it out.", "The hull is built from a list of measured and predicted phases of these elements, in the same method. Most of those were relaxed by a learned potential and then loosely by DFT, which in a few left the potential's cell as it was.", "In our tests the cohesive energies of 22 transition metals missed by 0.4 eV per atom on average, and a compound carries its elements' errors in proportion.", "The states at the Fermi level are averaged over about 0.1 eV.", "The formation energy is relative to fcc Ca, ω-Ti (lower in r²SCAN than its usual form) and fcc Ir.", "Our list of phases has no other structure of this formula, so none was compared."], "caution": "Some of these results are doubtful; see the notes after them.", "structure": {"origin_choice": 2, "cell": {"a": 4.28, "c": 7.248}, "sites": [["Ca", "2c", 0.25, 0.25, 0.3547], ["Ti", "2a", 0.75, 0.25, 0], ["Ir", "2c", 0.25, 0.25, 0.8161]], "relaxed_in": "r²SCAN", "before_relaxation": {"source": "a calculated one from the Alexandria database", "space_group": "P4/nmm", "origin_choice": 2, "cell": {"a": 4.312, "c": 7.212}, "sites": [["Ca", "2c", 0.25, 0.25, 0.3548], ["Ti", "2a", 0.75, 0.25, 0], ["Ir", "2c", 0.25, 0.25, 0.8147]]}}, "values": {"formation_energy_eV_per_atom": -0.637, "energy_above_hull_meV_per_atom": 24, "cohesive_energy_eV_per_atom": 5.27, "band_gap_eV": 0.0, "states_at_fermi_level_per_eV_per_atom": 1.25, "unenhanced_sommerfeld_coefficient_mJ_per_K2_per_mol_of_atoms": 2.94, "density_g_per_cm3": 7.01, "volume_Å3_per_atom": 22.13, "magnetic_order": "ferromagnetic", "kind_of_order_is_decided_in_this_method": false, "net_moment_μB_per_formula_unit": 0.24, "formation_energy_with_spin_orbit_eV_per_atom": -0.64, "band_gap_with_spin_orbit_eV": 0.0, "dimensions_of_bonding": 3, "is_polar": false, "nearest_neighbours_Å": {"Ti–Ir": 2.52, "Ca–Ir": 3.27}, "neighbours": {"Ca": "5 Ir (4 at 3.27 and 1 at 3.34 Å), 4 Ti at 3.34 Å and 4 Ca at 3.69 Å", "Ti": "4 Ir at 2.52 Å, 4 Ti at 3.03 Å and 4 Ca at 3.34 Å [distorted cuboctahedron]", "Ir": "4 Ti at 2.52 Å and 5 Ca (4 at 3.27 and 1 at 3.34 Å)"}, "lowest_mixture_of_other_formulas": [{"formula": "CaTi2Ir2", "space_group": "I4/mmm", "share_of_atoms": 0.833, "formation_energy_eV_per_atom": -0.793, "structure_is_from": "OQMD"}, {"formula": "Ca", "share_of_atoms": 0.167}], "energy_above_that_mixture_meV_per_atom": 24}, "notes_on_the_results": {"notes": ["The relaxed crystal is itself among the listed phases, one from Alexandria.", "The magnetic order is undecided, since the lowest states are too close to rank with confidence. DFT often gives a metal weak moments that the real one lacks, so this one's may not be real.", "Its states at the Fermi level have no value with spin–orbit coupling, since the ground state and the further runs with it and without it don't all have the same net moment, which may or may not be the coupling's doing."]}, "run_times": {"relaxation_and_ground_state": ["The learned potential PET-MAD, first guess at the structure, which DFT may not use (6 atoms): 14 s on 4 vCPUs (AMD EPYC).", "r²SCAN single point, 11 runs: from 9 s (6 atoms, 392 k-points, light settings) to 38 s (6 atoms, 640 k-points, spin-polarised) on 4 vCPUs (AMD EPYC), summing to 3.6 min.", "r²SCAN relaxation (6 atoms, 294 k-points, 7 steps): 23 s on 4 vCPUs (AMD EPYC).", "r²SCAN single point with band energies (6 atoms, 640 k-points, bands at 165 k-points, spin-polarised): 16 s on 16 vCPUs (AMD EPYC).", "r²SCAN single point with density of states, 2 runs (6 atoms, 128 k-points, 1,024-point k-mesh for the density of states, spin-polarised): 26 to 30 s each on 4 vCPUs (AMD EPYC).", "r²SCAN+SOC single point with density of states (6 atoms, 128 k-points, 1,024-point k-mesh for the density of states): 25 s on 16 vCPUs (AMD EPYC).", "Together these used 31 vCPU-minutes."]}}